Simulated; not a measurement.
{"formula": "FeGeF4", "space_group": "C2/c", "property": "one free layer's structure and bands, and the energy to peel it off the crystal", "method": {"name": "r²SCAN+U+rVV10 (U = 2.5 eV on Fe), with HSE06 for the gap that is marked so", "program": "dft", "known_error": "Layers with moments or a Hubbard U are all but untested against measurement, and in our tests of r²SCAN+rVV10 on others its exfoliation energies lay within the wide scatter of measurements for three crystals and 35% under the one measurement for a fourth, the gaps of 11 monolayers were on average a fifth narrower than tunnelling spectra give on a substrate (which itself narrows them), and the ionisation energies of three dichalcogenides were within 0.15 eV of the usual values on a substrate, so that with the narrow gaps their affinities came out 0.4 to 0.6 eV too large, while wide-gap BN's ionisation energy was 1.5 eV too small. Those tests were all without HSE06."}, "notes": ["The gap is called direct or indirect in the zone of the layer's magnetic cell.", "The layer's gap and levels depend on the Hubbard U, and on the program: in our tests on three such layers, two programs' gaps differed by 0.03 to 0.5 eV.", "The layer's values leave out spin–orbit coupling.", "The free layer keeps the order of spins that it has within the crystal, and no other was tried.", "The layer was relaxed with about 14 Å of vacuum between its images, keeping its symmetry, and wasn't tested for distortions or unstable vibrations. Its cell is converged to about 0.3% by its stress, with any steps made between relaxations in fixed cells.", "The space group and the ground state are the bulk crystal's, as are the sizes of the errors in the later notes, though their warnings about the method hold for the layer too.", "The remaining notes are on the crystal's structure and ground state.", "In our tests on five chlorides and bromides, the gap in r²SCAN with a U was up to 1.5 eV too narrow. We have tested no fluoride, whose gap may be several eV too narrow.", "r²SCAN+U+rVV10 can choose the wrong magnetic order, or give one to a crystal that really has none."], "caution": "Some of these results are doubtful; see the notes after them.", "values": {"exfoliation_energy_meV_per_Å2": 11.9, "exfoliation_energy_meV_per_atom": 24, "exfoliation_energy_from_a_better_stacking_meV_per_Å2": 13.8, "layer_band_gap_eV": 3.28, "layer_gap_is_direct": true, "layer_valence_top_at": "Γ", "layer_conduction_bottom_at": "Γ", "layer_band_gap_hse06_eV": 3.91, "layer_ionisation_energy_eV": 5.74, "layer_electron_affinity_eV": 2.46, "layer_magnetic_order": "antiferromagnetic", "layer_thickness_between_outermost_nuclei_Å": 4.44, "layer_strain_when_freed_percent": {"least": -1.0, "greatest": 0.0}, "layer_spacing_in_the_crystal_Å": 6.78, "shortest_contact_between_layers_Å": 3.32}, "structure": {"free_layer": {"layer_group_in_its_standard_setting": "p112/a", "cell": {"a": 5.339, "b": 9.107, "gamma": 93.09}, "columns": ["element", "x", "y", "height_Å", "moment_within_its_sphere_μB"], "atoms": [["Fe", 0.75, 0.0, -0.857, 3.39], ["Fe", 0.75, 0.5, -0.857, -3.39], ["Fe", 0.25, 0.0, 0.857, 3.39], ["Fe", 0.25, 0.5, 0.857, -3.39], ["Ge", 0.25, 0.25, -2.22, 0.0], ["Ge", 0.25, 0.75, -2.22, 0.0], ["Ge", 0.75, 0.25, 2.22, 0.0], ["Ge", 0.75, 0.75, 2.22, 0.0], ["F", 0.5626, 0.1351, -1.915, 0.04], ["F", 0.5626, 0.6351, -1.915, -0.04], ["F", 0.9374, 0.3649, -1.915, -0.04], ["F", 0.9374, 0.8649, -1.915, 0.04], ["F", 0.1071, 0.1255, -0.803, 0.03], ["F", 0.1071, 0.6255, -0.803, -0.03], ["F", 0.3929, 0.3745, -0.803, -0.03], ["F", 0.3929, 0.8745, -0.803, 0.03], ["F", 0.6071, 0.1255, 0.803, 0.03], ["F", 0.6071, 0.6255, 0.803, -0.03], ["F", 0.8929, 0.3745, 0.803, -0.03], ["F", 0.8929, 0.8745, 0.803, 0.03], ["F", 0.0626, 0.1351, 1.915, 0.04], ["F", 0.0626, 0.6351, 1.915, -0.04], ["F", 0.4374, 0.3649, 1.915, -0.04], ["F", 0.4374, 0.8649, 1.915, 0.04]], "relaxed_in": "r²SCAN+U+rVV10 (U = 2.5 eV on Fe)"}, "bulk_crystal": {"cell": {"a": 6.869, "b": 13.56, "c": 4.599, "beta": 129.04}, "sites": [["Fe", "4e", 0, 0.1854, 0.25], ["Ge", "4e", 0, 0.5884, 0.25], ["F", "8f", 0.1425, 0.3087, 0.6404], ["F", "8f", 0.1839, 0.1095, 0.7094]], "relaxed_in": "r²SCAN+U+rVV10 (U = 2.5 eV on Fe)", "starting_structure": "a calculated one from the Alexandria database"}}, "ground_state": {"method": "r²SCAN+U+rVV10", "program": "dft", "energy_above_hull_meV_per_atom": 131, "magnetic_order": "antiferromagnetic"}, "notes_on_the_results": {"notes": ["By an estimate from runs of rigid layers, the crystal would gain 1.9 meV/Å² by sliding its layers to another stacking.", "Where the edges lie is less sure than the gap, since other valleys may come close.", "In HSE06, by the DFT code, at the same positions and without spin–orbit coupling, the layer's gap is 3.91 eV. The crystal's gap in HSE06 is 3.62 eV.", "The cell given is the layer's magnetic one, with 2 times the area of its chemical cell.", "Its electrons with a Hubbard U keep the orbitals that they fill in the crystal.", "The shortest contact between the crystal's layers is Ge–Ge, which may be partly a chemical bond, unlike those in the van der Waals crystals of our tests."]}, "run_times": {"this_property": ["r²SCAN+U+rVV10 single point, 10 runs (24 atoms, spin-polarised): from 14 s (60 k-points) to 25 s (15 k-points, cell with vacuum) on 16 vCPUs (AMD EPYC), summing to 3.0 min.", "r²SCAN+U+rVV10 relaxation in a fixed cell, 5 runs (24 atoms, 15 k-points, spin-polarised, cell with vacuum): from 45 s (6 steps) to 78 s (5 steps) on 16 vCPUs (AMD EPYC), summing to 4.7 min.", "r²SCAN+U+rVV10 single point with band energies, 2 runs (24 atoms, 15 k-points, spin-polarised, cell with vacuum): 42 s (bands at 10 k-points) and 52 s (bands at 28 k-points) on 16 vCPUs (AMD EPYC).", "HSE06 single point with band energies (24 atoms, 8 k-points, bands at 1 k-point, spin-polarised, cell with vacuum): 53 s on 32 vCPUs (AMD EPYC).", "HSE06 single point with band energies (24 atoms, 18 k-points, bands at 3 k-points, spin-polarised): 42 s on 16 vCPUs (AMD EPYC).", "Together these used 3.1 vCPU-hours."]}}